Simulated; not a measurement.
{"formula": "Mg2SnO4", "space_group": "Fd-3m", "property": "Raman spectrum", "method": {"name": "harmonic modes at Γ, from force constants, Born charges and Raman tensors by perturbation theory in r²SCAN, with Placzek's formula for a powder's areas at 532 nm and 300 K, off resonance", "program": "The DFT code, with our own scripts for the modes, their symmetries and their areas", "known_error": "In our tests on 40 insulators, half of 110 measured Raman lines were met within 1.4%, and nine in ten within 7%; the line of largest area was the one that is measured strongest in 8 of 10 crystals (whose spectra we took from memory), and no efficiency was set against a measured one."}, "notes": ["Strongest means of largest area. Widths aren't calculated, and a narrow line may stand taller.", "Only a few kinds of bond are examined in naming a mode's motion, so it may also stretch others.", "The values leave out spin–orbit coupling.", "The remaining notes are on the crystal's structure and ground state.", "The gap in r²SCAN is typically 20 to 30% too narrow, by our tests."], "caution": "Some of these results are doubtful; see the notes after them.", "structure": {"origin_choice": 2, "cell": {"a": 8.572}, "sites": [["Mg", "16c", 0, 0, 0], ["Sn", "8b", 0.375, 0.375, 0.375], ["O", "32e", 0.2424, 0.2424, 0.2424]], "relaxed_in": "r²SCAN", "starting_structure": "a calculated one from the Alexandria database"}, "values": {"lines_allowed_by_symmetry": 5, "strongest_line_cm-1": 726, "strongest_line_percent_of_area": 68, "strongest_line_efficiency_1e-9_per_cm_per_sr": 350, "total_efficiency_1e-9_per_cm_per_sr": 520, "lines": [{"frequency_cm-1": 151, "symmetry": "T2g", "area_percent_of_strongest": 2, "kinetic_energy_and_motion": "Sn 86%"}, {"frequency_cm-1": 304, "symmetry": "Eg", "area_percent_of_strongest": "<1", "kinetic_energy_and_motion": "O 100%"}, {"frequency_cm-1": 466, "symmetry": "T2g", "area_percent_of_strongest": 5, "kinetic_energy_and_motion": "O 95%"}, {"frequency_cm-1": 630, "symmetry": "T2g", "area_percent_of_strongest": 41, "kinetic_energy_and_motion": "O 91%; stretches Sn–O"}, {"frequency_cm-1": 726, "symmetry": "A1g", "area_percent_of_strongest": 100, "kinetic_energy_and_motion": "O 100%; stretches Sn–O and Mg–O"}], "optical_modes_by_where_symmetry_allows_them": {"Raman": "A1g + Eg + 3T2g", "infrared": "4T1u", "neither Raman nor infrared": "2A2u + 2Eu + T1g + 2T2u"}, "mean_electronic_permittivity": 3.51}, "ground_state": {"method": "r²SCAN", "program": "dft", "energy_above_hull_meV_per_atom": 37, "magnetic_order": "none"}, "notes_on_the_results": {"notes": ["In the vibration at 726 cm⁻¹, with the largest move of an atom taken as 0.1 Å, the first-order changes of length include +0.10 Å for Sn–O (1.97 Å long) and −0.05 Å for Mg–O (2.08 Å long).", "With a least direct gap of only 2.73 eV in r²SCAN, the Raman strengths are rough, and in our test a gap of 1.2 eV gave ZnO the wrong strongest line. They grow fast as a gap narrows, so any error in the gap shows in them, and a laser of 2.33 eV that is near the real gap, or above it, gives other strengths, by resonance.", "A separate calculation of its harmonic spectrum, by frozen waves, found no imaginary mode at its own wavevectors.", "The remaining notes are on the crystal's structure and ground state.", "The crystal lies 37 meV per atom above another structure of this formula, one from Alexandria in space group P4_122."]}, "run_times": {"this_property": ["r²SCAN DFPT Γ-point phonons, permittivity and Born charges with their ground state (14 atoms, 5×5×5 k-mesh, further k-points of its own for the field's response): 21 s on 16 vCPUs (AMD EPYC).", "r²SCAN DFPT Raman tensors and χ⁽²⁾ with their ground state (14 atoms, 4×4×4 k-mesh, further k-points of its own for the field's response): 35 s on 16 vCPUs (Intel Xeon).", "Together these used 15 vCPU-minutes."]}}